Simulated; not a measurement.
{"formula": "Rb2YbCdAs2", "space_group": "P-4m2", "property": "refractive index and optical absorption", "method": {"name": "r²SCAN+rVV10 by independent particles, moved to HSE06's gap, without excitons, local fields, phonons or spin–orbit coupling", "program": "dft", "known_error": "We have no test on compounds of ytterbium, and in our tests on 54 other crystals with direct gaps over 1.2 eV, it missed the refractive index measured below the gap by 3% on average."}, "notes": ["The onsets share the error of HSE06's gap. In our tests on two compounds of divalent ytterbium, HSE06's gap without spin–orbit coupling was 0.3 and 0.85 eV narrower than the measured one.", "HSE06 puts ytterbium's filled 4f levels too high, so a gap that starts from them is too narrow, and far too narrow with the coupling.", "The remaining notes are on the crystal's structure and ground state.", "r²SCAN binds trivalent Yb too weakly, by about 0.6 eV for each Yb atom beyond its usual error, and divalent YbCl₂ by 0.4, in our tests against measurement.", "r²SCAN puts ytterbium's filled 4f states too high, so the real gap may be much wider than r²SCAN's.", "With spin–orbit coupling a gap in r²SCAN+rVV10 is usually too narrow, so it needn't be nearer the real one than the gap without."], "caution": "Some of these results are doubtful; see the notes after them.", "values": {"refractive_index_at_long_wavelengths": 2.8, "electronic_permittivity": 7.85, "refractive_index_at_589_nm": 2.49, "refractive_index_at_589_nm_by_polarisation": {"across c": 2.46, "along c": 2.53}, "birefringence_at_long_wavelengths": 0.201, "birefringence_at_589_nm": 0.065, "abbe_number": null, "onset_of_direct_absorption_at_1_per_μm_eV": 1.03, "onset_above_band_gap_eV": 0.04, "onset_of_direct_absorption_at_10_per_μm_eV": 1.47, "direct_absorption_at_589_nm_per_μm": 14, "efficiency_of_an_ideal_solar_cell_0.5_μm_thick_by_direct_absorption_percent": 27.3}, "structure": {"cell": {"a": 4.741, "c": 8.159}, "sites": [["Rb", "2g", 0, 0.5, 0.3614], ["Yb", "1a", 0, 0, 0], ["Cd", "1b", 0.5, 0.5, 0], ["As", "2g", 0, 0.5, 0.8064]], "relaxed_in": "r²SCAN+rVV10", "starting_structure": "a calculated one from the Open Quantum Materials Database"}, "ground_state": {"method": "r²SCAN+rVV10", "program": "dft", "energy_above_hull_meV_per_atom": 0, "magnetic_order": "none"}, "notes_on_the_results": {"notes": ["The shift to HSE06's gap, of 0.81 eV, is probably set by d or f levels. It would then be false for the other transitions, and this spectrum far from the real one.", "Every transition is moved up by 0.81 eV, which makes the least direct gap 1.00 eV, as in HSE06. That is also its band gap, to within 0.02 eV.", "The transition across r²SCAN+rVV10's least direct gap, at Γ, is weak: its Kane energy 2|p|²/m is 0.01 eV, as a mean over polarisations (0.01 across c and 0.02 along c). That is summed over the 3 transitions within about 0.03 eV of the lowest. The first transition at that point whose mean Kane energy is 1 eV or more lies 1.72 eV higher.", "The polarisations' onsets lie close together: their spread, from where one reaches 1 per μm to where all do, is 0.01 eV.", "Up to 8 eV, the mean ε₂, smoothed by 0.1 eV, has peaks of 5.0 at 1.6 eV, 11 at 4.9 eV and 3.4 at 7.5 eV.", "Light of 589 nm lies above the direct gap, so the index there is the real part of a complex one, which we haven't tested and which can change fast with the wavelength. The mean index doesn't rise from 656 nm to 486, where it is 2.70 and 2.67, so it has no Abbe number.", "The mean indices, the absorption, its onsets and the efficiency are from n and k averaged over the three principal polarisations, whose permittivities are the eigenvalues of the complex tensor. The electronic permittivity is the mean of those eigenvalues in the static limit, and so needn't be the mean index squared. At 589 nm the three polarisations have indices of 2.46, 2.46 and 2.53, and coefficients 4πk/λ of 17, 17 and 8.3 per μm. Where the polarisations differ much, a real film or powder can be far from their mean, depending on its grains' size and orientation.", "Sunlight (AM1.5G) offers 48.9 mA/cm² above the band gap of 0.99 eV, of which a film 500 nm thick on a mirror, with no reflection at its front, absorbs 42.8. With only the radiative loss of a perfect absorber with that gap, a film's efficiency would be 27.3%. That is as uncertain as the absorption near the edge.", "The shift exceeds the gap that it corrects, so the strength of the absorption near the edge is uncertain. r²SCAN+rVV10 misplaces the f levels of Yb, so the transitions from or to them are unreliable.", "Spin–orbit coupling, which is left out, narrows the least direct gap by 0.40 eV, and may move the onsets by as much. A solar cell's efficiency could be far from this one."]}, "run_times": {"this_property": ["HSE06 single point with band energies (6 atoms, 108 k-points, bands at 3 k-points): 2.3 min on 16 vCPUs (Intel Xeon).", "r²SCAN+rVV10 single point with independent-particle optics (6 atoms, 192 k-points, 48-point k-mesh for the optics, 84 bands, k·p interpolation between the k-points): 63 s on 4 vCPUs (Intel Xeon).", "r²SCAN+rVV10 single point with independent-particle optics (6 atoms, 192 k-points, 1 k-point for the optics, 14 empty bands): 47 s on 4 vCPUs (Intel Xeon).", "Together these used 44 vCPU-minutes."]}}